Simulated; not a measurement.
{"formula": "LaCu4Ga6", "space_group": "P-6m2", "property": "optical response and colour of a metal", "method": {"name": "r²SCAN", "program": "dft", "known_error": "In our tests on 21 metals, its reflectance near 633 nm missed the measured one by 4 percentage points in the median, but by 19 to 28 in copper, TiN and AuAl₂, and in an earlier test by 38 in VN."}, "notes": ["The spectrum is that of independent particles, without local fields or spin–orbit coupling. The free electrons' damping isn't calculated, but taken as 0.1 eV. The transitions between bands are smeared by 0.1 eV, and their lifetimes, which would smooth peaks and dips, are left out.", "A reflectance is a flat surface's at normal incidence, and the colour is that of its mirror reflection in daylight. They and ε are means over polarisations. The film is free-standing and has that mean ε, and the sunlight is AM1.5G. The sphere is far smaller than the wavelength, and a value for a range is a mean over photon energy.", "r²SCAN puts the filled d bands of Cu too high, so any transitions from them begin too low, in a true metal by some tenths of an eV. r²SCAN misplaces the f levels of La, so the transitions from or to them are unreliable.", "The lowest plasmon is taken as the first energy at which ε₁ rises through zero with an ε₂ under 2, or under 5 if that zero is sharp. The strongest peak of energy loss can lie far higher. Over 8 eV ε₁ often grazes zero, so the plasmon can be many eV wide, and another zero could have counted. Its energy hasn't been tested against measurement."], "structure": {"cell": {"a": 7.061, "c": 4.077}, "sites": [["La", "1a", 0, 0, 0], ["Cu", "1c", "1/3", "2/3", 0], ["Cu", "3k", 0.7886, 0.2114, 0.5], ["Ga", "3j", 0.536, 0.464, 0], ["Ga", "3k", 0.2003, 0.7997, 0.5]], "relaxed_in": "r²SCAN", "starting_structure": "a calculated one from the Alexandria database"}, "values": {"unscreened_plasma_energy_of_free_electrons_eV": 4.96, "least_unscreened_plasma_energy_over_polarisations_eV": 4.63, "polarisation_of_plasmon_and_onset": "along c", "lowest_plasmon_eV": 13.64, "interband_onset_eV": null, "reflectance_percent": {"450 nm": 67, "550 nm": 69, "633 nm": 71, "650 nm": 71}, "permittivity_at_633_nm": {"ε1": -17, "ε2": 28}, "interband_ε2": {"0.5 eV": 128, "0.75 eV": 68, "1 eV": 50, "1.25 eV": 50, "1.5 eV": 44, "2 eV": 27, "3 eV": 14, "5 eV": 7.4}, "plasmonic_quality_−ε1/ε2_at_633_nm": 0.58, "colour_CIELAB": {"L*": 87, "a*": 1, "b*": 2, "C*": 2}, "sunlight_absorbed_by_an_opaque_piece_percent": 28, "daylight_through_a_10_nm_film_percent": 16, "width_of_hyperbolic_range_eV": 0.0, "absorption_of_a_small_sphere_in_water_um2_per_um3": {"400 to 700 nm": 11, "700 to 1350 nm": 3.0}, "mean_interband_ε2_from_800_to_2500_nm": 61}, "ground_state": {"method": "r²SCAN", "program": "dft", "energy_above_hull_meV_per_atom": 55, "magnetic_order": "none"}, "notes_on_the_results": {"notes": ["The free electrons' plasma energy is 4.96 eV (4.6 across c and 5.6 along c). The plasmon is given for light polarised along c, where the crystal conducts best. With the transitions between bands, the lowest plasmon lies at 13.64 eV, where that polarisation's ε₁ rises through zero and ε₂, with the free electrons' part, is 0.52.", "For light polarised along c, the ε₂ of the transitions between bands is already over 1 at 0.3 eV, the lowest energy that is looked at, so no onset is given. A clear window, in which it stays under 1 just above the plasmon, is looked for only where the plasmon lies under 5 eV.", "At 633 nm, depending on the polarisation, it reflects 73% across c and 67% along c, a contrast of 6 points.", "The absorption of a small sphere of it in water has no strong, clear peak between 0.5 and 5 eV, but rises to 69 μm² per μm³ by 5 eV. The sphere's plasmon needs ε₁ near −3.5 and a small ε₂."]}, "run_times": {"this_property": ["r²SCAN single point with independent-particle optics (11 atoms, 396 k-points, 150 bands, k·p interpolation between the k-points): 1.7 min on 4 vCPUs (AMD EPYC)."]}}